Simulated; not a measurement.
{"material": "amorphous SiO₂/largely crystalline HfO₂ with an oxide layer of 50% P and 50% U", "family": "dipole layers between amorphous silica and largely crystalline hafnia", "design": {"dopant": "U", "codopant": "P", "share": 50}, "added_cations_1e14_per_cm2": {"P": 3.63, "U": 3.63}, "method": "Learned potentials made this structure. NEP89 quenched the two films, and PET-MAD relaxed them, and then, with every mass set to 25 u, melted the middle of the stack at 5000 K, held it at 3200 K for 4.5 ps, cooled it to 1400 K in 9 ps and then to 100 K, and relaxed it. r²SCAN at 500 eV (PAW, Γ point, dipole correction) then relaxed it for up to 12 steps, towards 0.12 eV/Å. Atoms tagged 0 stayed where the potentials put them, and those tagged 2 moved as one body. The undoped stacks' and crystalline oxides' values were calculated beforehand in the DFT code, with the same PAW files. A threshold shift is the vacuum step of a blank, which is the same stack with a layer of HfO₂, less this stack's. In trials with P alone, no chain of bonds joined the silica to the hafnia in 3 of 16 cells. The shift of such a cell is that of two separate faces with the oxide between them, and not of a bonded gate stack.", "check_against_measurements": "This method missed its check: for six elements, differences between mean shifts were 0.32 V off, where 0.25 was allowed and predicting no change gives 0.44. That supports a large change's direction, and not its size. The other quantities are unchecked. No measured shift was compared for P. No measured shift was compared for U.", "limits": "There is no silicon channel, gate metal or fixed charge, and the layer was put at the interface by hand. The potentials have no explicit long-range electrostatics. PET-MAD's energies favour large dipoles more than r²SCAN's do, so it probably exaggerates differences between layers. The slab's free faces can set its gap. The melt's height is fixed by an assumed volume for each oxide, which the added thickness mostly repeats.", "note": "This is one small glass. Its step scatters from glass to glass by 0.6 to 1.2 V, depending on the layer, so only the mean of many is a prediction. A state's shares are as the DFT code divides it among the atoms, and another division would give other shares.", "zero_of_the_shifts": "The blank only adds HfO₂ to HfO₂, which should shift nothing, yet its vacuum step lies 0.26 ± 0.05 V from that of the stack with no layer, for an unknown cause. So the zero of these shifts is unsure by about that much, and those from the blank were mostly more negative than the measured ones.", "threshold_shift_of_all_cells_V": {"mean": -0.467, "standard_error": 0.073, "cells": 119, "mean_from_the_stack_with_no_layer": -0.19}, "r2SCAN": {"vacuum_step_hafnia_less_silica_eV": -0.53, "slab_gap_eV": 1.125, "highest_filled_state_shares": {"O": 0.94, "Si": 0.0, "Hf": 0.06, "U": 0.0, "P": 0.0}, "lowest_empty_state_shares": {"O": 0.11, "Si": 0.0, "Hf": 0.01, "U": 0.88, "P": 0.0}, "threshold_shift_V": -0.995, "largest_force_left_eV_per_angstrom": 0.069, "dopants": {"P": {"effective_coordination_number": 3.99, "oxygen_bond_angstrom": 1.536, "share_of_its_oxygens_on_Si": 0.19, "share_of_its_oxygens_on_Hf": 0.69}, "U": {"effective_coordination_number": 4.05, "oxygen_bond_angstrom": 1.989, "share_of_its_oxygens_on_Si": 0.24, "share_of_its_oxygens_on_Hf": 0.47}}, "Si_O_Si_bridges": 42, "oxygens_on_one_Si": 12, "O_O_bonds": 0}, "structure_from_the_learned_potentials": {"cell_angstrom": [10.5, 10.5, 30.0], "elements": "O Si Si O O O Si O O O O Si O Si Si O Si Si O O O Si Si O O O O O O O O O Si O O O Si Si O O O Si O O O O Si O Si O Si O O O O Si O O Si Si O O Si Si O O Si O Si O O O Hf O O Hf O O Hf O O O Hf Hf Hf O O Hf O O Hf O O Hf O O O Hf O O O O O O Hf Hf O O O O O O O O O O O Hf Hf O O O O O O Hf Hf O O Hf O O Hf Hf Hf O O O O Hf O Hf Hf Hf U O O O O O O O O O O O O U P P O O O O O O O U P O P O U O", "tags": "110111100111101011111011101101111001010000000011000001100111110010010000122122112221122122111222111111122111211212221221112122122211222221111221111111111111111111111111111111", "positions_angstrom": [[5.944, 1.392, 10.131], [1.642, 7.965, 9.198], [0.545, 3.571, 8.632], [2.228, 3.955, 12.113], [10.435, 4.657, 9.749], [7.665, 4.758, 13.249], [5.493, 2.799, 10.758], [4.433, 6.752, 5.045], [5.133, 9.379, 5.541], [9.32, 1.613, 10.092], [4.878, 5.58, 9.257], [9.928, 6.093, 10.327], [6.844, 0.27, 13.027], [8.955, 9.348, 6.681], [5.232, 7.239, 12.706], [5.259, 4.156, 5.101], [0.782, 6.51, 17.83], [10.21, 0.951, 11.352], [3.857, 10.286, 11.974], [5.024, 9.42, 9.805], [4.621, 5.684, 12.966], [8.358, 6.497, 7.935], [3.858, 9.117, 10.854], [5.898, 3.038, 12.316], [3.857, 2.664, 10.683], [4.256, 7.725, 7.482], [8.61, 6.506, 9.496], [9.389, 6.115, 11.85], [6.817, 6.023, 7.859], [9.325, 0.954, 12.76], [0.174, 7.135, 16.468], [6.79, 7.029, 12.283], [5.973, 0.066, 9.241], [9.848, 2.943, 7.658], [9.446, 10.3, 7.895], [4.27, 7.694, 11.493], [4.066, 5.213, 5.479], [2.243, 2.749, 11.027], [5.896, 3.523, 7.511], [5.955, 1.586, 5.586], [10.474, 4.151, 5.368], [6.244, 3.152, 5.965], [1.408, 8.662, 7.718], [2.59, 8.597, 5.478], [10.284, 9.016, 5.756], [8.441, 7.936, 7.255], [6.669, 3.571, 13.657], [1.608, 2.751, 9.496], [6.064, 0.06, 6.199], [7.864, 3.404, 5.779], [1.165, 8.214, 6.185], [2.559, 4.74, 5.031], [1.379, 4.453, 7.534], [7.508, 10.071, 9.421], [1.198, 1.548, 11.621], [1.242, 4.994, 5.983], [0.971, 6.608, 6.014], [2.509, 6.609, 9.035], [8.115, 6.251, 12.853], [9.036, 0.095, 9.431], [10.027, 9.964, 10.618], [6.436, 3.883, 9.942], [9.262, 3.897, 6.443], [3.867, 6.323, 8.272], [2.424, 9.037, 10.118], [5.434, 0.229, 7.699], [4.122, 8.143, 5.884], [0.402, 7.35, 10.025], [6.134, 4.733, 8.572], [9.126, 5.378, 7.085], [7.634, 10.082, 6.042], [3.843, 5.244, 7.078], [5.588, 2.175, 20.653], [5.649, 7.666, 23.152], [5.648, 10.39, 22.959], [4.66, 0.29, 17.68], [9.148, 7.666, 23.151], [7.4, 5.18, 24.913], [9.424, 5.378, 20.646], [0.102, 3.706, 20.845], [9.151, 10.389, 22.959], [0.398, 2.739, 24.963], [9.148, 3.887, 24.54], [0.188, 2.209, 19.442], [8.672, 0.266, 17.027], [3.898, 5.181, 24.914], [9.146, 2.416, 23.151], [5.382, 5.033, 17.043], [3.898, 7.989, 24.965], [7.398, 2.738, 24.969], [8.857, 10.467, 20.83], [0.212, 0.83, 21.18], [8.594, 7.001, 14.201], [9.15, 9.136, 24.542], [0.399, 7.988, 24.965], [0.399, 10.431, 24.916], [7.517, 6.25, 21.133], [2.257, 4.07, 21.112], [1.5, 5.197, 17.065], [6.876, 6.603, 16.919], [5.181, 5.841, 18.842], [3.706, 9.87, 19.225], [0.389, 6.323, 21.381], [0.397, 5.181, 24.914], [2.149, 3.886, 24.54], [8.8, 6.718, 16.098], [4.249, 3.752, 21.069], [8.92, 4.707, 16.444], [7.398, 10.429, 24.916], [5.578, 8.235, 19.761], [9.156, 3.62, 18.736], [9.15, 5.14, 22.956], [3.889, 2.04, 13.737], [2.149, 10.389, 22.959], [5.649, 5.14, 22.957], [5.649, 2.415, 23.153], [4.015, 1.048, 21.406], [5.649, 3.887, 24.54], [7.398, 6.551, 23.44], [3.903, 6.475, 21.258], [5.302, 0.528, 15.654], [2.076, 2.27, 20.295], [2.149, 2.415, 23.151], [9.134, 0.831, 19.011], [3.899, 2.739, 24.966], [3.898, 1.3, 23.442], [5.674, 5.348, 20.773], [7.399, 7.988, 24.967], [2.148, 5.14, 22.957], [2.149, 9.136, 24.541], [7.325, 1.107, 21.279], [2.101, 8.73, 20.833], [0.398, 6.55, 23.439], [5.649, 9.137, 24.542], [0.397, 1.3, 23.44], [2.148, 7.667, 23.149], [3.898, 10.43, 24.917], [8.295, 8.785, 19.995], [0.178, 0.539, 16.671], [2.356, 0.175, 20.677], [3.653, 3.857, 17.354], [7.398, 1.301, 23.442], [3.898, 6.551, 23.439], [3.39, 7.833, 19.772], [3.2, 7.895, 15.575], [1.727, 9.146, 16.863], [5.658, 3.976, 14.855], [6.738, 10.168, 17.85], [1.303, 2.93, 17.885], [2.955, 9.729, 14.617], [5.006, 8.257, 13.949], [2.792, 0.872, 16.968], [4.436, 8.626, 16.892], [4.14, 5.973, 15.755], [5.19, 1.775, 18.802], [2.333, 6.86, 14.251], [2.101, 3.75, 14.898], [7.001, 8.153, 18.531], [8.055, 0.884, 13.692], [2.25, 4.116, 17.873], [8.481, 2.243, 16.751], [1.235, 0.274, 18.827], [7.719, 2.358, 14.068], [2.098, 7.232, 18.415], [2.34, 4.773, 19.274], [8.435, 0.152, 14.972], [6.781, 3.747, 20.521], [4.592, 0.244, 13.856], [8.387, 3.62, 17.401], [10.023, 6.204, 18.815], [1.516, 0.072, 17.292], [6.903, 3.88, 17.632], [3.349, 4.524, 13.928], [8.554, 8.557, 17.201]]}, "structure_after_r2SCAN": {"cell_angstrom": [10.5, 10.5, 30.0], "elements": "O Si Si O O O Si O O O O Si O Si Si O Si Si O O O Si Si O O O O O O O O O Si O O O Si Si O O O Si O O O O Si O Si O Si O O O O Si O O Si Si O O Si Si O O Si O Si O O O Hf O O Hf O O Hf O O O Hf Hf Hf O O Hf O O Hf O O Hf O O O Hf O O O O O O Hf Hf O O O O O O O O O O O Hf Hf O O O O O O Hf Hf O O Hf O O Hf Hf Hf O O O O Hf O Hf Hf Hf U O O O O O O O O O O O O U P P O O O O O O O U P O P O U O", "tags": "110111100111101011111011101101111001010000000011000001100111110010010000122122112221122122111222111111122111211212221221112122122211222221111221111111111111111111111111111111", "positions_angstrom": [[6.008, 1.31, 10.08], [1.638, 7.938, 9.181], [0.545, 3.571, 8.632], [2.243, 3.803, 12.02], [10.459, 4.62, 9.754], [7.801, 4.431, 13.092], [5.512, 2.691, 10.707], [4.433, 6.752, 5.045], [5.133, 9.379, 5.541], [9.296, 1.508, 10.141], [4.885, 5.589, 9.258], [9.949, 6.055, 10.302], [6.895, -0.034, 12.919], [8.955, 9.348, 6.681], [5.288, 6.914, 12.584], [5.259, 4.156, 5.101], [0.915, 5.939, 17.673], [10.243, 0.794, 11.325], [3.9, 10.159, 11.94], [5.051, 9.325, 9.773], [4.693, 5.362, 12.776], [8.358, 6.497, 7.935], [3.908, 8.977, 10.824], [5.918, 2.8, 12.278], [3.875, 2.517, 10.619], [4.256, 7.725, 7.482], [8.618, 6.466, 9.495], [9.468, 5.993, 11.832], [6.817, 6.023, 7.859], [9.398, 0.69, 12.739], [0.35, 6.554, 16.283], [6.849, 6.726, 12.17], [5.995, -0.024, 9.215], [9.848, 2.943, 7.658], [9.446, 10.3, 7.895], [4.34, 7.551, 11.44], [4.066, 5.213, 5.479], [2.257, 2.598, 10.939], [5.896, 3.523, 7.511], [5.955, 1.586, 5.586], [10.474, 4.151, 5.368], [6.244, 3.152, 5.965], [1.408, 8.662, 7.718], [2.59, 8.597, 5.478], [10.284, 9.016, 5.756], [8.441, 7.936, 7.255], [6.786, 3.283, 13.57], [1.589, 2.672, 9.442], [6.064, 0.06, 6.199], [7.864, 3.404, 5.779], [1.165, 8.214, 6.185], [2.559, 4.74, 5.031], [1.379, 4.453, 7.534], [7.518, 9.95, 9.399], [1.236, 1.393, 11.548], [1.242, 4.994, 5.983], [0.971, 6.608, 6.014], [2.498, 6.58, 9.013], [8.164, 5.976, 12.785], [9.029, 0.015, 9.429], [10.067, 9.842, 10.54], [6.4, 3.848, 9.941], [9.262, 3.897, 6.443], [3.867, 6.323, 8.272], [2.458, 8.956, 10.128], [5.434, 0.229, 7.699], [4.122, 8.143, 5.884], [0.396, 7.321, 9.992], [6.134, 4.733, 8.572], [9.126, 5.378, 7.085], [7.634, 10.082, 6.042], [3.843, 5.244, 7.078], [5.781, 1.547, 20.535], [5.826, 7.024, 22.982], [5.825, 9.747, 22.789], [4.802, -0.285, 17.576], [9.325, 7.024, 22.981], [7.577, 4.538, 24.743], [9.588, 4.757, 20.479], [0.292, 3.095, 20.671], [9.328, 9.747, 22.789], [0.575, 2.097, 24.793], [9.325, 3.245, 24.37], [0.346, 1.608, 19.288], [8.784, -0.296, 16.912], [4.074, 4.538, 24.744], [9.324, 1.773, 22.981], [5.514, 4.485, 16.872], [4.075, 7.346, 24.796], [7.575, 2.096, 24.799], [9.047, 9.845, 20.692], [0.383, 0.22, 21.018], [8.592, 6.658, 14.178], [9.327, 8.494, 24.372], [0.576, 7.346, 24.795], [0.576, 9.789, 24.746], [7.674, 5.645, 20.906], [2.44, 3.414, 20.966], [1.585, 4.587, 16.962], [7.022, 6.047, 16.793], [5.353, 5.3, 18.688], [3.854, 9.263, 19.07], [0.54, 5.71, 21.195], [0.574, 4.539, 24.744], [2.326, 3.244, 24.37], [8.963, 6.149, 15.994], [4.427, 3.117, 20.921], [9.04, 4.129, 16.285], [7.575, 9.787, 24.746], [5.748, 7.679, 19.62], [9.31, 3.063, 18.589], [9.327, 4.498, 22.786], [3.933, 1.821, 13.734], [2.326, 9.747, 22.789], [5.826, 4.498, 22.787], [5.826, 1.773, 22.983], [4.188, 0.414, 21.233], [5.826, 3.245, 24.37], [7.575, 5.909, 23.27], [4.072, 5.854, 21.088], [5.391, 0.205, 15.554], [2.245, 1.631, 20.115], [2.326, 1.772, 22.981], [9.281, 0.226, 18.86], [4.076, 2.097, 24.796], [4.075, 0.658, 23.272], [5.838, 4.706, 20.615], [7.576, 7.346, 24.797], [2.325, 4.498, 22.787], [2.326, 8.494, 24.371], [7.517, 0.472, 21.114], [2.252, 8.099, 20.66], [0.575, 5.908, 23.269], [5.826, 8.494, 24.372], [0.574, 0.658, 23.27], [2.325, 7.024, 22.979], [4.075, 9.788, 24.747], [8.452, 8.165, 19.864], [0.301, -0.08, 16.519], [2.517, -0.447, 20.536], [3.78, 3.302, 17.127], [7.575, 0.658, 23.272], [4.075, 5.909, 23.269], [3.542, 7.207, 19.624], [3.355, 7.455, 15.42], [1.888, 8.572, 16.685], [5.834, 3.71, 14.798], [6.864, 9.52, 17.684], [1.471, 2.314, 17.733], [3.102, 9.332, 14.466], [5.108, 7.825, 13.912], [2.92, 0.287, 16.84], [4.615, 8.097, 16.742], [4.175, 5.508, 15.653], [5.392, 1.171, 18.671], [2.495, 6.415, 14.055], [2.087, 3.518, 14.714], [7.178, 7.51, 18.43], [8.101, 0.553, 13.625], [2.393, 3.521, 17.724], [8.603, 1.671, 16.65], [1.359, -0.361, 18.678], [7.753, 2.021, 14.02], [2.248, 6.634, 18.249], [2.547, 4.14, 19.128], [8.471, -0.257, 14.854], [6.959, 3.119, 20.356], [4.636, 0.006, 13.805], [8.514, 3.062, 17.27], [10.117, 5.667, 18.622], [1.642, -0.506, 17.153], [7.032, 3.34, 17.501], [3.402, 4.236, 13.801], [8.729, 7.947, 17.135]]}, "run_times": ["melt and quench of 2 cells with the learned potential PET-MAD, 64 runs (174 atoms): 2,369 to 5,615 s each on 4 vCPUs (AMD EPYC, Intel Xeon).", "r²SCAN relaxation, 128 runs (174 atoms): 483 to 8,116 s each on 16 vCPUs (AMD EPYC, Intel Xeon).", "HSE06 single point, 4 runs (174 atoms): 619 to 844 s each on 16 vCPUs (AMD EPYC)."]}